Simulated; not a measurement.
{"formula": "NbFePt6", "space_group": "P4/mmm", "property": "relaxed structure and formation energy", "method": {"name": "r²SCAN", "program": "our DFT code", "known_error": "On magnetic metals in our tests, it missed measured formation enthalpies by 0.08 eV per atom and volumes by 2% on average. Its competing phases and elements may have used any of our builds. Put on one zero, their energies agreed within 0.13 meV per atom in nine of ten, but about one magnetic run in fifty ended in another state."}, "notes": ["A learned potential took the relaxation's first steps, and DFT finished it. No distortion of lower symmetry was looked for, except any that an order of spins or orbitals brings, so the crystal may be unstable against one.", "The values with spin–orbit coupling rest on a further run, with no atom moved and the spins started along c. All the others leave it out. In our tests on six compounds, our DFT code and VASP differed by 0.01 eV per atom on average in the coupling's effect on the formation energy.", "The hull is built from a list of measured and predicted phases of these elements, in the same method. Most of those were relaxed by a learned potential and then loosely by DFT, which in a few left the potential's cell as it was.", "In our tests the cohesive energies of 22 transition metals missed by 0.4 eV per atom on average, and a compound carries its elements' errors in proportion.", "The states at the Fermi level are averaged over about 0.1 eV.", "A label such as Pt1 counts that element's sites, in the structure's order.", "The formation energy is relative to bcc Nb, ferromagnetic bcc Fe and fcc Pt.", "Our list of phases has no other structure of this formula, so none was compared.", "r²SCAN puts the magnetic metals Cr, Fe and Co too low in energy beside many of their compounds, so one that has been made can seem unstable, most of all where that element is among its competing phases. In our tests, the formation energies of CoSb, Co₂P, Zr₂Co, HfCo₂, FeGe, FeSi and Cr₃Si lay about 0.1 to 0.2 eV per atom above measured ones, but those of Pt's alloys with Cr or Fe (CrPt₃, FePt, FePt₃ and Fe₃Pt) lay about as far below.", "r²SCAN can give a metal moments that are too large, or that the real one lacks, and can choose the wrong order."], "caution": "Some of these results are doubtful; see the notes after them.", "values": {"formation_energy_eV_per_atom": -0.511, "energy_above_hull_meV_per_atom": 0, "cohesive_energy_eV_per_atom": 6.16, "band_gap_eV": 0.0, "states_at_fermi_level_per_eV_per_atom": 0.49, "unenhanced_sommerfeld_coefficient_mJ_per_K2_per_mol_of_atoms": 1.16, "density_g_per_cm3": 18.04, "volume_Å3_per_atom": 15.18, "magnetic_order": "antiferromagnetic", "kind_of_order_is_decided_in_this_method": true, "net_moment_μB_per_formula_unit": 0.0, "formation_energy_with_spin_orbit_eV_per_atom": -0.492, "band_gap_with_spin_orbit_eV": 0.0, "states_at_fermi_level_with_spin_orbit_per_eV_per_atom": 0.47, "dimensions_of_bonding": 3, "is_polar": false, "nearest_neighbours_Å": {"Nb–Pt": 2.77, "Pt–Pt": 2.77, "Fe–Pt": 2.78}, "neighbours": {"Nb": "12 Pt (8 at 2.77 and 4 at 2.79 Å) [cuboctahedron]", "Fe": "12 Pt (8 at 2.78 and 4 at 2.79 Å) [cuboctahedron]", "Pt1": "8 Pt at 2.77 Å and 4 Nb at 2.79 Å [cuboctahedron]", "Pt2": "8 Pt at 2.78 Å and 4 Fe at 2.79 Å [cuboctahedron]", "Pt3": "2 Nb at 2.77 Å, 8 Pt (2 at 2.77, 2 at 2.78 and 4 at 2.79 Å) and 2 Fe at 2.78 Å [cuboctahedron]"}, "shortest_distances_of_other_pairs_Å": {"Nb–Fe": 3.91, "Nb–Nb": 3.94, "Fe–Fe": 3.94}, "lowest_mixture_of_other_formulas": [{"formula": "FePt3", "space_group": "Pm-3m", "share_of_atoms": 0.5, "formation_energy_eV_per_atom": -0.297, "structure_is_from": "the Materials Project"}, {"formula": "NbPt3", "space_group": "Pmmn", "share_of_atoms": 0.5, "formation_energy_eV_per_atom": -0.724, "structure_is_from": "the Materials Project"}], "energy_above_that_mixture_meV_per_atom": -1}, "structure": {"cell": {"a": 3.94, "c": 7.822}, "sites": [["Nb", "1a", 0, 0, 0], ["Fe", "1b", 0, 0, 0.5], ["Pt", "1c", 0.5, 0.5, 0], ["Pt", "1d", 0.5, 0.5, 0.5], ["Pt", "4i", 0, 0.5, 0.2498]], "relaxed_in": "r²SCAN", "before_relaxation": {"source": "a calculated one from the Alexandria database", "space_group": "P4/mmm", "cell": {"a": 3.973, "c": 7.876}, "sites": [["Nb", "1a", 0, 0, 0], ["Fe", "1b", 0, 0, 0.5], ["Pt", "1c", 0.5, 0.5, 0], ["Pt", "1d", 0.5, 0.5, 0.5], ["Pt", "4i", 0, 0.5, 0.2508]]}}, "notes_on_the_results": {"notes": ["In its magnetic order, a distortion strains the crystal by up to 0.2%, which is averaged out in the structure that is given."]}, "run_times": {"relaxation_and_ground_state": ["The learned potential PET-OMat, first guess at the structure, which DFT may not use (8 atoms): 7 s on 4 vCPUs (AMD EPYC).", "Our DFT code, r²SCAN single point (8 atoms, 64 k-points, spin-polarised): 14 s on 4 vCPUs (AMD EPYC).", "Our DFT code, r²SCAN relaxation, 3 runs (spin-polarised): from 15 s (8 atoms, 294 k-points, 6 steps) to 58 s (16 atoms, 400 k-points, 4 steps) on 16 vCPUs (AMD EPYC), summing to 1.8 min.", "Our DFT code, r²SCAN single point, 9 runs: from 8 s (8 atoms, 384 k-points, light settings) to 57 s (8 atoms, 810 k-points, spin-polarised) on 4 vCPUs (AMD EPYC), summing to 3.7 min.", "Our DFT code, r²SCAN single point, 5 runs (16 atoms, spin-polarised): from 10 s (200 k-points, light settings) to 67 s (400 k-points) on 16 vCPUs (AMD EPYC), summing to 2.2 min.", "Our DFT code, r²SCAN single point with band energies (16 atoms, 400 k-points, bands at 190 k-points, spin-polarised): 86 s on 16 vCPUs (Intel Xeon).", "Our DFT code, r²SCAN single point with density of states (16 atoms, 72 k-points, 576-point k-mesh for the density of states, spin-polarised): 28 s on 16 vCPUs (AMD EPYC).", "Our DFT code, r²SCAN+SOC single point with density of states (16 atoms, 72 k-points, 576-point k-mesh for the density of states): 1.8 min on 16 vCPUs (AMD EPYC).", "Together these used 2.3 vCPU-hours."]}}